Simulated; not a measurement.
{"formula": "BeI2", "space_group": "Ibam", "property": "point defect", "of": {"defect": "O on I's site"}, "method": {"name": "HSE06 supercell at one k-point, with the atoms held where r²SCAN+rVV10 left them after a search in PBEsol, and corrected for its size", "program": "VASP 6.6.1, with our DFT code for the band gap and the permittivities, and pydefect 0.10.1 for the correction", "known_error": "Only two deep acceptors' levels were checked, which were 0.06 and 0.13 eV deeper than measured; it binds localised holes less deeply than our study in r²SCAN, by up to 2 eV in the widest gaps."}, "notes": ["Charges from +1 to −1 were calculated, in a supercell of 48 atoms whose images lie 12.0 Å apart. There, at one mean-value k-point, away from Γ, VASP relaxed twelve defect structures with PBEsol, and then, with r²SCAN+rVV10, the best at each charge that the defect held. A relaxation stops, often at its first step in the second functional, once it is predicted to gain under 4 meV more in the first or 8 meV in the second, and that gain is counted. One that runs out of steps may have up to 50 meV left. The size correction (after Kumagai and Oba) uses a static permittivity of 4.0 to 6.1 by axis.", "Only the nearest neighbours are listed, so longer bonds may be left out.", "The remaining notes are on the crystal's structure and ground state.", "A real form can lie above another if it is made at high pressure or temperature. DFT can also misrank two forms, as r²SCAN puts rutile above anatase, and hcp Co above bcc.", "The gap of a halide in r²SCAN+rVV10 is typically 25 to 35% too narrow, by our tests.", "With spin–orbit coupling a gap in r²SCAN+rVV10 is usually too narrow, so it needn't be nearer the real one than the gap without."], "caution": "Some of these results are doubtful; see the notes after them.", "structure": {"cell": {"a": 5.985, "b": 11.329, "c": 6.01}, "sites": [["Be", "4a", 0, 0, 0.25], ["I", "8j", 0.224, 0.1186, 0]], "relaxed_in": "r²SCAN+rVV10", "starting_structure": "a measured one from the Crystallography Open Database"}, "values": {"host_band_gap_eV": 4.78, "stable_charges": [0, -1], "further_charges_may_be_stable": true, "transition_levels": [{"charges": "0/-1", "above_valence_band_eV": 1.18, "below_conduction_band_eV": 3.6}]}, "ground_state": {"method": "r²SCAN+rVV10", "program": "our DFT code", "energy_above_hull_meV_per_atom": 13, "magnetic_order": "none"}, "notes_on_the_results": {"notes": ["VASP then ran HSE06 on two of the defect's structures and on the perfect cell, with the atoms held. Those are the states that were stable in r²SCAN or might become so, and the hybrid hasn't tested any other charge. The valence-band top is the perfect cell's highest level, moved by r²SCAN's step from its k-point to the true top, and the gap of 4.8 eV is HSE06's by our DFT code. These values leave out spin–orbit coupling, which narrows the ground state's gap by 0.34 eV.", "As the Fermi level rises through the gap, the defect's charge goes from 0 to −1. (0/−1) lies 1.18 eV above the valence-band top and 3.60 eV below the conduction-band bottom. No positive state was found to be stable in the gap (but no starting structure put a second hole into the first one's distortion).", "Counting from the valence-band top, the study from r²SCAN+rVV10's energies, in the same gap, has (0/−1) at 1.85 eV. That study's energy at a charge of 0 isn't plain r²SCAN's, whose self-interaction tends to spread a carrier. The trapped hole's energy is taken from its orbital, as calculated in the same structure without that carrier.", "At a charge of −1, it has 2 Be at 1.46 Å, where I had 2 Be at 2.42 Å, and lies 1.0 Å off the site. At a charge of 0, with one unpaired electron and 85% of the atoms' spin on one I and one O, it has 2 Be at 1.46 Å, where I had 2 Be at 2.42 Å, and lies 1.5 Å off the site.", "With self-interaction taken out, the study in r²SCAN traps a hole 1.85 eV from the valence-band top, at a charge of 0. Methods can differ by half an eV or more on such a carrier, even on one structure.", "At a charge of +1, r²SCAN+rVV10's own state would be stable. It is left out, since this method can't put a further hole's energy on the same footing as the trapped first one's, so the defect may well turn positive.", "HSE06 often makes so wide a gap too narrow, by a few tenths of an eV or, in the widest, by over 2 eV, so levels may lie further from one edge or both than is given, and one just inside the true gap may be missed.", "The remaining notes are on the crystal's structure and ground state.", "The crystal lies 13 meV per atom above another structure of this formula, a measured one (COD 1526855) in space group I4_1/acd."]}, "run_times": {"this_property": ["Our DFT code, r²SCAN single point, 2 runs (6 atoms): 6 s (48 k-points) and 10 s (200 k-points) on 4 vCPUs (AMD EPYC).", "Our DFT code, r²SCAN single point with band energies, 3 runs (6 atoms, 48 k-points): from 6 s (bands at 11 k-points) to 11 s (bands at 77 k-points) on 4 vCPUs (AMD EPYC), summing to 24 s.", "Our DFT code, HSE06 single point with band energies (6 atoms, 32 k-points, bands at 4 k-points): 47 s on 16 vCPUs (Intel Xeon).", "Our DFT code, r²SCAN single point with band energies (6 atoms, 5×5×5 k-mesh, bands at 4 k-points): 6 s on 4 vCPUs (Intel Xeon).", "Our DFT code, r²SCAN DFPT Γ-point phonons, permittivity and Born charges with their ground state (6 atoms, 48 k-points, further k-points of its own for the field's response): 17 s on 16 vCPUs (Intel Xeon).", "pydefect, finite-size charge corrections, 16 runs: 2 to 4 s each on 4 vCPUs (AMD EPYC), summing to 41 s.", "Its runs, timed or not, include those on the perfect crystal, and the semilocal search for the defect's structures."]}}